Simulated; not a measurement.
{"fragment": "Cl", "formula": "Cl", "covered_by": "CO*, 6 in the cell, or 5.6 a nm²", "face": "Rh(211)", "about": "Part of a network of reactions for the thermal atomic layer deposition of Rh on itself. The slab was cut from the crystal at rev-vdW-DF2's lattice (a = 3.811 Å), and is 8.4 Å thick, with its lowest 50% of atoms held. It has (111) terraces three atoms wide, between (100) steps. In rev-vdW-DF2's tests of this slab with Cl, CO and an adatom, a finer k-mesh than the energies' moved an energy of adsorption by up to 0.02 eV (1.3%), a wider cell (where the site was the same) by 0.006 eV (0.4%), and more held layers by 0.03 eV (1.7%), where the percentages are of those energies' mean size. The clean slab has no moment in rev-vdW-DF2, but r²SCAN+rVV10 has a magnetic state that is 2 meV an atom lower, which isn't used.", "method": "Plane-wave PAW DFT in our DFT code. rev-vdW-DF2 made the structures and vibrations, from starts that learned potentials proposed, and r²SCAN+rVV10, optB88-vdW and RPBE are single points on those structures. optB88-vdW is close kin to rev-vdW-DF2, so their agreement shows little. RPBE has no dispersion, so it binds large fragments too weakly, to the slab and to each other. A star marks what is adsorbed. Energies are electronic, with no zero-point energy unless they say so. PET-MAD ran with D3 dispersion. The slab is Rh72, with its lowest 36 atoms held, in a cell of 1.07 nm² by 25 Å, with a dipole correction. Its k-mesh is 2×2 shifted for structures and 3×3 for energies, which are extrapolated from a Gaussian smearing of 0.2 eV. Each energy had a search for lower electronic states. rev-vdW-DF2's also tested for a magnet, and the other methods have spin only where it found one. In a bond or a structure the slab's atoms are marked (s) and the layer's (l), and z is from the slab's highest atom under the layer alone. Atoms count as bonded within 1.22 times the sum of their covalent radii plus 0.1 Å, and hollows of different stacking aren't told apart. Wavenumbers are with the slab held still, so by the reduced mass the stretch of a bond to one of its atoms is too low, by up to about half where that atom is much the lighter. The layer is held still too, so the stretch of a heavy atom's bond to one of its light atoms can be several times too low. The layer's copies are spectators, and whatever the equation names is added to them. Every structure has that same count, which stay whole on the slab but are arranged anew, and its energy is taken against the layer alone, as its own search arranged it, which needn't be the lowest way. What is added can squeeze the spectators into the rest of a small cell, which can cost more than on a wide face at this coverage. Only a metal atom that is added, bare or in a complex, may bond to spectators, and not if one of its ligands is their like. Any other bond to one counts as another species, and so as another step. Whether such a layer would form, or last at a process's temperature, isn't tested here.", "the_layer_alone_in_rev-vdW-DF2": {"copies_by_their_bonds": {"C to 2 Rh": 6}}, "known_errors": ["Against 9 binding energies of H, O and small molecules on Ru, Rh and Ir, derived from measurements, the mean absolute error was 0.33 eV (29% of the mean size) in rev-vdW-DF2, 0.49 (43%) in r²SCAN+rVV10, 0.33 (29%) in optB88-vdW and 0.29 (25%) in RPBE. In rev-vdW-DF2, all of them were too strong. RPBE's error is mostly that of NH₃ and two alkanes, which it binds too weakly or not at all. In rev-vdW-DF2, 7 differences between them of over 0.2 eV (0.61 on average) were 25% off, and 100% had the right sign. So rev-vdW-DF2 missed our pass mark (0.2 eV and 25%, with differences under 50% off and 85% right in sign). Trends between faces are barely tested. No measured case had a halogen, a precursor or a large ligand, or was on Mo or a compound.", "That check is of clean faces. Among spectators only two values were checked, water's binding among O on Ru and CO's barrier to burning among O on Rh (with 0.44 of a layer, against the measured 0.5), and the mean absolute error was 0.18 eV (20% of the mean size) in rev-vdW-DF2, 0.33 (37%) in r²SCAN+rVV10, 0.18 (21%) in optB88-vdW and 0.27 (30%) in RPBE. These are too few for a pass.", "A lower arrangement may exist. A fragment that is no step's reactant has seldom had such a start.", "Of 161 random states and tops on covered faces, a search twice as long from another seed found one lower by over 0.1 eV for 29 (18%), by 1.12 eV at most, and only a higher one for 25. It found one for 1 of the 2 that had none.", "In 14 random cases with no spin in the narrower cells, VASP's r²SCAN+rVV10 gave the saddles' heights over their two ends within 0.008 eV of this program's on average (1.0% of their mean size), and 0.04 eV at worst."], "search": "The learned potential PET-MAD relaxed 68 starts, and then 32 changes to the lowest. Another learned potential relaxed the lowest again. DFT relaxed 5 of the proposed structures.", "reaction": "Cl(g) → Cl*", "its_energy_eV": {"covered": {"rev-vdW-DF2": -3.44, "r²SCAN+rVV10": -3.64, "optB88-vdW": -3.34, "RPBE": -2.57, "range": "1.07 eV, 33% of their mean size (0.30 eV without RPBE)", "signs": "agree"}, "clean": {"rev-vdW-DF2": -3.88, "r²SCAN+rVV10": -4.05, "optB88-vdW": -3.84, "RPBE": -3.4}}, "rise_from_the_clean_face_eV": {"rev-vdW-DF2": 0.44, "r²SCAN+rVV10": 0.4, "optB88-vdW": 0.49, "RPBE": 0.83, "range": "0.43 eV, 80% of their mean size (0.09 eV without RPBE)", "signs": "agree"}, "in_rev-vdW-DF2": {"bonded": "Cl to 3 Rh", "bonded_on_the_clean_face": "Cl to 2 Rh", "bonds_to_the_slab_Å": {"Cl1–Rh(s)": [2.42, 2.45, 2.46]}, "bader_charge_e": -0.32, "work_function_eV": {"the_layer_alone": 6.62, "with_it": 6.48}, "wavenumbers_cm-1": "111 152 236", "to_the_nearest_spectators_Å": ["Cl1–C(l) 3.24", "Cl1–C(l) 3.43", "Cl1–O(l) 4.40"], "structure_Å": "Cl1 0.00 0.00 1.48; Rh(s) -0.64 -0.64 -0.81; Rh(s) -0.37 1.92 0.00; Rh(s) 1.86 0.20 -0.06; C(l) -1.22 3.00 1.51; C(l) 3.41 0.16 1.23; O(l) -0.29 -4.35 2.13"}, "run_times": ["a search for a fragment's layers with the learned potential PET-MAD (116 atoms): 4,606 s on 16 vCPUs (AMD EPYC).", "anneals by molecular dynamics, and relaxations with a learned potential, and not DFT (84 atoms): 106 s on one shared H100.", "relaxations with a learned potential, and not DFT, 2 runs (84 to 85 atoms): 1 to 2 s each on one shared H100.", "rev-vdW-DF2 relaxation of a slab in our DFT code, 9 runs (84 to 85 atoms): 63 to 428 s each on 16 vCPUs (AMD EPYC, Intel Xeon).", "rev-vdW-DF2 single point on a slab in our DFT code, with a search for lower electronic states, 3 runs (84 to 85 atoms): 34 to 566 s each on 16 vCPUs (AMD EPYC, Intel Xeon).", "a search for a fragment's poses with the learned potential PET-MAD (73 atoms): 48 s on 16 vCPUs (AMD EPYC).", "a search for a fragment's poses among spectators with the learned potential PET-MAD (85 atoms): 360 s on 16 vCPUs (AMD EPYC).", "r²SCAN+rVV10 single point on a slab in our DFT code, with a search for lower electronic states, 2 runs (84 to 85 atoms): 242 to 304 s each on 16 vCPUs (AMD EPYC).", "optB88-vdW single point on a slab in our DFT code, with a search for lower electronic states, 2 runs (84 to 85 atoms): 75 to 94 s each on 16 vCPUs (AMD EPYC).", "RPBE single point on a slab in our DFT code, with a search for lower electronic states, 2 runs (84 to 85 atoms): 53 to 69 s each on 16 vCPUs (AMD EPYC, Intel Xeon).", "rev-vdW-DF2 force constants of an adsorbate by finite differences in our DFT code (85 atoms): 97 s on 16 vCPUs (AMD EPYC)."]}